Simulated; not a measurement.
{"formula": "Sc2MgGa2", "space_group": "P4/mbm", "property": "phonon-limited electrical resistivity", "method": {"name": "Harmonic phonons and their coupling to the electrons by linear response in r²SCAN, without spin–orbit coupling, and then the Boltzmann equation, whose result our own script scales to the converged plasma energy", "program": "dft", "known_error": "In our tests it gave 0.35 to 1.6 times the measured resistivities of 37 compounds, and typically 0.85 times."}, "notes": ["The mesh of phonons stands for a supercell 13 Å wide. The electrons' smearing of 0.4 eV, with which the phonons were calculated, can hide a weak charge-density wave. For the sums over the Fermi surface, the phonons and their coupling were interpolated onto a much denser mesh.", "The resistivity that is given without an axis is the inverse of the conductivity's mean over directions, the mean free path is a mean too, and the plasma energy a root mean square.", "Spin fluctuations are left out, and if they are strong here they would add to the resistivity.", "In our tests on 20 superconductors, λ in r²SCAN was typically 1.5 times the value inferred from experiment."], "caution": "Some of these results are doubtful; see the notes after them.", "values": {"resistivity_300K_microohm_cm": 41, "resistivity_by_axis_300K_microohm_cm": {"a": 50, "c": 30}, "resistivity_rise_300K_percent_per_K": 0.37, "resistivity_77K_microohm_cm": 6.0, "resistivity_of_8nm_wire_along_best_of_three_axes_300K_microohm_cm": 37, "current_weighted_mean_free_path_300K_nm": 4.3, "drude_lifetime_300K_fs": 9.8, "electronic_thermal_conductivity_by_wiedemann_franz_300K_W_per_m_K": 18, "plasma_energy_eV": 3.5, "plasma_energy_by_axis_eV": {"a": 3.1, "c": 4.2}, "root_mean_square_fermi_speed_1e6_m_per_s": 0.38, "states_of_both_spins_at_fermi_level_per_eV_per_atom": 0.63, "electron_phonon_coupling_lambda": 0.41, "transport_electron_phonon_coupling": 0.44, "phonon_energy_below_which_half_of_the_transport_coupling_lies_meV": 18, "phonon_energy_below_which_half_of_the_resistivity_at_77K_lies_meV": 16}, "structure": {"cell": {"a": 7.135, "c": 3.907}, "sites": [["Sc", "4g", 0.1732, 0.6732, 0], ["Mg", "2b", 0, 0, 0.5], ["Ga", "4h", 0.3754, 0.8754, 0.5]], "relaxed_in": "r²SCAN", "starting_structure": "a measured one from the Crystallography Open Database"}, "ground_state": {"method": "r²SCAN", "program": "dft", "energy_above_hull_meV_per_atom": 0, "magnetic_order": "none"}, "notes_on_the_results": {"notes": ["In μΩ cm, the resistivity is 1207 times the transport coupling, λ_tr, over the square of the plasma energy in eV, times 0.95 for how fully 300 K excites the phonons, and times 0.98 for the rest: the current favours the states that scatter least, and the bands change within kT of the Fermi level. The rise with temperature and the value at 77 K are by Ziman's formula, which at 77 K lay 10 to 80% above the full Boltzmann equation in our tests.", "The wire is a square one along c, the best of three directions at right angles, whose walls scatter every electron diffusely. Wires in other directions may differ: in our two tests on cubic metals, they gave up to 7% more in NiAl, and about twice as much in ReO₃.", "The mean free path isn't scaled to the converged plasma energy, and its convergence with the mesh for the Fermi surface wasn't checked. With an eighth of the points on the mesh for the Fermi surface, the resistivity comes out 2% lower, and changes by up to 3% along single directions, and the wire's differs by 1%. The full mesh's density of states is within 3% of the converged one. The phonons' own mesh wasn't refined. At q = (0.5, 0, 0) and q = (0.5, 0, 0.5) in the reciprocal axes of the cell that is given, where a distortion would double the primitive cell, the phonons are merely interpolated, so an instability there could be missed."]}, "run_times": {"this_property": ["r²SCAN single point, 2 runs (10 atoms): 7 s (48 k-points) and 19 s (448 k-points) on 4 vCPUs (AMD EPYC).", "r²SCAN relaxation (10 atoms, 180 k-points, 5 steps): 19 s on 4 vCPUs (AMD EPYC).", "r²SCAN DFPT electron–phonon coupling with its ground state, Boltzmann resistivity and Eliashberg equations (10 atoms, 216 k-points, 8-point q-mesh, 4,096-point fine k- and q-mesh): 27 min on 60 vCPUs (Intel Xeon).", "Together these used 27 vCPU-hours."]}}